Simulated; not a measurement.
{"formula": "CHKN2", "space_group": "P2_12_12_1", "property": "lattice thermal conductivity", "of": {"temperature_K": 600}, "method": {"name": "the phonons' Boltzmann equation with three-phonon, four-phonon and isotope scattering, and wave-like tunnelling between branches, on forces from r²SCAN+rVV10", "program": "The DFT code, phono3py 4.13 and FourPhonon 1.3, with our own scripts for the force constants", "known_error": "In our tests near 300 K, some in PBEsol, crystals that were too anharmonic for this method or had imaginary modes came out at 0.3 to 4 times the measured value."}, "notes": ["An element's sites are numbered in the order in which the structure lists them.", "Wavevectors q are in the reciprocal axes of the conventional cell.", "The remaining notes are on the crystal's structure and ground state.", "The gap in r²SCAN+rVV10 is typically 20 to 30% too narrow, by our tests."], "caution": "Some of these results are doubtful; see the notes after them.", "values": {"conductivity_W_per_m_K": null}, "structure": {"cell": {"a": 7.059, "b": 8.863, "c": 8.89}, "sites": [["K", "4a", 0.0087, 0.2463, 0.1452], ["K", "4a", 0.2384, 0.106, 0.5094], ["C", "4a", 0.0185, 0.2548, 0.8097], ["C", "4a", 0.2291, 0.4413, 0.4951], ["N", "4a", 0.114, 0.4335, 0.3972], ["N", "4a", 0.1152, 0.8499, 0.703], ["N", "4a", 0.1324, 0.1574, 0.8301], ["N", "4a", 0.1371, 0.5607, 0.0908], ["H", "4a", 0.0752, 0.9533, 0.7442], ["H", "4a", 0.1729, 0.5209, 0.1955]], "relaxed_in": "r²SCAN+rVV10", "starting_structure": "a measured one from the Crystallography Open Database"}, "ground_state": {"method": "r²SCAN+rVV10", "program": "dft", "energy_above_hull_meV_per_atom": 21, "magnetic_order": "none"}, "notes_on_the_results": {"notes": ["The conductivity isn't settled, since at 600 K the calculated widths of its phonons are on average 87.5% of their frequencies, counting none as over 100%, and we trust this perturbation theory only up to 8%. Without four-phonon scattering, whose calculated rates are unsure once they are so high, the mean width would be 11.8%. The fitted force constants give no imaginary phonon.", "The solution itself came to 2.72 W/(m K), as a mean over directions. That and the figures below may be far off, and count as no values. In our tests, crystals that were too anharmonic mostly came out at 0.4 to 0.9 times their measured conductivities, but CuI at 4 times. The force constants were fitted to the forces in 70 randomly displaced supercells, with Born charges found by perturbation theory with r²SCAN.", "By direction, the solution came to 2.71 W/(m K) along a, 2.68 along b and 2.76 along c.", "The heat capacity is 2.31 MJ/(m³ K). In displacements as large as classical thermal motion's, the cubic forces are 28% of the harmonic ones. The strongest bonds set that figure, which says little of a loosely held atom. Over all the modes, most of which carry little heat, the phonons' widths are on average 87.5% of their frequencies, and would be 11.8% without four-phonon scattering. Four-phonon collisions make 88% of the scattering of those that carry the heat.", "Half of the heat is carried by phonons below 70 cm⁻¹, and nine tenths below 182, in a spectrum that reaches 3306 and whose widest gap runs from 2198 to 3263. Half is carried by free paths of over 0.06 nm, in modes that hold 3.2% of the heat capacity. Half is carried by phonons that are faster than 1.4 km/s, and half by those that live longer than 0.05 ps. These medians follow whichever modes still carry the heat, so more scattering can raise them.", "By frequency, in steps of 25 cm⁻¹ from zero, the shares of the heat are 15, 21, 16, 14, 13, 5, 4, 5, 1 and 3%, with 4% above 250. By branch, counted from the lowest at each wavevector, the first 6 carry 14, 16, 4, 4, 4 and 2%, and the other 114 together 55%.", "These are the 8 modes with the largest shares of the heat on this mesh of 125 wavevectors, each with its number of equivalent wavevectors, its frequency, speed and lifetime, and their joint share: branch 2 at q = (0, 0, 1/5), ×2, 15 cm⁻¹, 1.9 km/s, 0.78 ps, 4.4%; branch 1 at q = (0, 1/5, 1/5), ×4, 19 cm⁻¹, 1.9 km/s, 0.38 ps, 3.6%; branch 7 at q = (0, 2/5, 0), ×2, 68 cm⁻¹, 3.1 km/s, 0.16 ps, 1.9%; branch 2 at q = (0, 1/5, 1/5), ×4, 26 cm⁻¹, 2.4 km/s, 0.10 ps, 1.6%; branch 2 at q = (1/5, 1/5, 1/5), ×8, 32 cm⁻¹, 2.4 km/s, 0.05 ps, 1.4%; branch 2 at q = (1/5, 0, 0), ×2, 18 cm⁻¹, 1.8 km/s, 0.22 ps, 1.4%; branch 1 at q = (1/5, 2/5, 2/5), ×8, 47 cm⁻¹, 2.0 km/s, 0.08 ps, 1.4%; branch 1 at q = (0, 1/5, 0), ×2, 6 cm⁻¹, 1.7 km/s, 0.28 ps, 1.2%. The modes nearest Γ also stand for the longer waves that the mesh misses, so their shares, and those of the lowest frequencies, depend on the mesh. The four-phonon rates are sampled at random, so the lifetime and share of a mode that is scattered mostly that way can be far off.", "It would be 7% higher without four-phonon scattering, the same with one isotope of each element, and the same by relaxation times, which treat every collision as resisting the flow. Tunnelling between modes gives 100% of it, or 2.7 W/(m K), which is left out of the shares of the heat above. In grains of 100 nm, whose walls scatter every phonon, it is 2.72 W/(m K), or 100% as much. That includes 2.7 W/(m K) of tunnelling, which was calculated again with the walls' scattering added to the modes' widths. Of the heat in those grains, tunnelling aside, half is carried below 70 cm⁻¹ and nine tenths below 182, and the lowest three branches carry 34%. With tunnelling, the conductivity within such a grain is 2.71 W/(m K) along a, 2.68 along b and 2.76 along c. Tunnelling isn't calculated again for the mean values without four-phonon scattering and with one isotope of each element, but is held at 2.7 W/(m K).", "By the fitted force constants, the lowest optical mode at Γ is 30 cm⁻¹, with 52% of its kinetic energy on N (26% on N1 and 24% on N4) and 38% on K (25% on K1 and 14% on K2); and the lowest mode of the waves that double the cell, at q = (0, 1/2, 0), is 24 cm⁻¹, with 44% of its kinetic energy on K (22% on K2 and 22% on K1), 41% on N (12% on N1 and 11% on N4) and 13% on C. Under 40 cm⁻¹ the fit can be off by tens of cm⁻¹, and can hide a weak instability. A mode can be low because its atoms are heavy, so these shares needn't show which atom is held most loosely.", "At 600 K its phonons are strongly damped. Heat then also shifts their frequencies, which is left out, and can change the value by a third or more. The widths and the four-phonon share may be too high, and the conductivity too low, since the crystal has stiff bonds, with phonons up to 3306 cm⁻¹, and where such bonds swing, as in a molecular ion, this method can overstate four-phonon scattering. Hydrogen's zero-point motion is large, and its effect on the force constants is left out. In our test, r²SCAN gave LiH 1.5 times its measured conductivity, and NaH 3 times a pressed pellet's.", "In its harmonic spectrum, by frozen waves, a mode at Γ or on the zone's boundary is too soft, beside the calculation's noise, to be sure of its frequency or that it's real."]}, "run_times": {"this_property": ["Drawing of randomly displaced supercells: 4 s on 4 vCPUs (AMD EPYC).", "r²SCAN+rVV10 single point, 74 runs: from 7 s (160 atoms, 1 k-point) to 36 s (200 atoms, 4 k-points) on 16 vCPUs (AMD EPYC), summing to 22 min.", "r²SCAN DFPT permittivity and Born charges with their ground state (40 atoms, 16 k-points, further k-points of its own for the field's response): 19 s on 16 vCPUs (AMD EPYC).", "phono3py and FourPhonon, phonon Boltzmann transport with three-phonon scattering and randomly sampled four-phonon processes, after a fit of force constants to given forces (40 atoms, 125 three-phonon q-points): 13 min on 16 vCPUs (AMD EPYC).", "Together these used 9.4 vCPU-hours."]}}